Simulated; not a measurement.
{"formula": "C23H38N2O", "space_group": "C2", "property": "relaxed structure and formation energy", "method": {"name": "r²SCAN+rVV10", "program": "dft", "known_error": "On molecular and organic crystals with hydrogen in our tests, none with a Hubbard U, it put 14 formation energies 0.1 eV per atom below their measured enthalpies, and made volumes 5% too small, on average. Its competing phases and elements may have used any of our builds. Put on one zero, their energies agreed within 0.13 meV per atom in nine of ten, but about one magnetic run in fifty ended in another state."}, "notes": ["The hull is built from a list of measured and predicted phases of these elements, in the same method. Most of those were relaxed by a learned potential and then loosely by DFT, which in a few left the potential's cell as it was.", "The formation energy leaves out zero-point energy, which matters with so much hydrogen.", "The cohesive energy is relative to free atoms, and not to free molecules.", "An organic compound can lie far above the hull and still keep, since its bonds change only over high barriers.", "The groups are judged by their atoms' distances, and leave out bonds to metals.", "A label such as C1 counts that element's sites, in the structure's order.", "The formation energy is relative to graphite, H₂ molecules, O₂ molecules and N₂ molecules.", "Our list of phases has no other structure of this formula, so none was compared.", "In a crystal of molecules, the gap in r²SCAN+rVV10 was typically 35 to 45% narrower than by G₀W₀ in our tests."], "structure": {"cell": {"a": 13.383, "b": 6.297, "c": 13.755, "beta": 120.89}, "sites": [["C", "2a", 0, 0, 0], ["C", "4c", 0.0035, 0.3492, 0.9462], ["C", "4c", 0.0159, 0.0343, 0.1841], ["C", "4c", 0.0352, 0.9815, 0.6793], ["C", "4c", 0.0514, 0.3398, 0.7404], ["C", "4c", 0.0551, 0.3136, 0.3812], ["C", "4c", 0.077, 0.1109, 0.789], ["C", "4c", 0.0875, 0.0792, 0.3842], ["C", "4c", 0.133, 0.0376, 0.302], ["C", "4c", 0.1896, 0.8186, 0.3236], ["C", "4c", 0.1998, 0.069, 0.8851], ["C", "4c", 0.2208, 0.2009, 0.3095], ["H", "4c", 0.0043, 0.8675, 0.8408], ["H", "4c", 0.0376, 0.8102, 0.6935], ["H", "4c", 0.0299, 0.342, 0.4441], ["H", "4c", 0.0348, 0.4514, 0.791], ["H", "4c", 0.0609, 0.456, 0.1172], ["H", "4c", 0.0852, 0.0166, 0.6385], ["H", "4c", 0.0896, 0.4009, 0.9649], ["H", "4c", 0.1265, 0.422, 0.401], ["H", "4c", 0.127, 0.3995, 0.7384], ["H", "4c", 0.1343, 0.6978, 0.3292], ["H", "4c", 0.1466, 0.0183, 0.4695], ["H", "4c", 0.1873, 0.3628, 0.2921], ["H", "4c", 0.2024, 0.7747, 0.2539], ["H", "4c", 0.2129, 0.8982, 0.9014], ["H", "4c", 0.2168, 0.1451, 0.9636], ["H", "4c", 0.201, 0.6988, 0.6059], ["H", "4c", 0.2473, 0.1631, 0.2484], ["H", "4c", 0.2654, 0.127, 0.8669], ["H", "4c", 0.2741, 0.8156, 0.4022], ["O", "2a", 0, 0.8048, 0], ["N", "4c", 0.0178, 0.1274, 0.0889]], "relaxed_in": "r²SCAN+rVV10", "before_relaxation": {"source": "a measured one from the Crystallography Open Database", "space_group": "C2", "cell": {"a": 13.85, "b": 6.406, "c": 13.724, "beta": 120.28}, "sites": [["C", "2a", 0, 0, 0], ["C", "4c", 0.0063, 0.3437, 0.9477], ["C", "4c", 0.0137, 0.0329, 0.1837], ["C", "4c", 0.0333, 0.9804, 0.6777], ["C", "4c", 0.0514, 0.3322, 0.7391], ["C", "4c", 0.052, 0.3084, 0.3805], ["C", "4c", 0.0754, 0.1073, 0.7873], ["C", "4c", 0.0839, 0.0796, 0.3835], ["C", "4c", 0.1265, 0.0361, 0.3004], ["C", "4c", 0.1811, 0.8204, 0.3223], ["C", "4c", 0.194, 0.0653, 0.8814], ["C", "4c", 0.2115, 0.196, 0.3062], ["H", "4c", 0.003, 0.8818, 0.8358], ["H", "4c", 0.0312, 0.8284, 0.6896], ["H", "4c", 0.0328, 0.339, 0.4395], ["H", "4c", 0.035, 0.4262, 0.7861], ["H", "4c", 0.0489, 0.4376, 0.1114], ["H", "4c", 0.0764, 0.009, 0.6395], ["H", "4c", 0.0826, 0.3864, 0.9669], ["H", "4c", 0.1133, 0.4019, 0.3909], ["H", "4c", 0.116, 0.3885, 0.7352], ["H", "4c", 0.1282, 0.7144, 0.3185], ["H", "4c", 0.1337, 0.024, 0.4613], ["H", "4c", 0.1787, 0.3361, 0.2924], ["H", "4c", 0.2018, 0.7905, 0.2652], ["H", "4c", 0.2045, 0.9149, 0.8961], ["H", "4c", 0.2075, 0.1381, 0.95], ["H", "4c", 0.2212, 0.6914, 0.6189], ["H", "4c", 0.2313, 0.1629, 0.2488], ["H", "4c", 0.2468, 0.1158, 0.859], ["H", "4c", 0.2483, 0.818, 0.3974], ["O", "2a", 0, 0.8109, 0], ["N", "4c", 0.0151, 0.1263, 0.088]]}}, "values": {"formation_energy_eV_per_atom": -0.156, "energy_above_hull_meV_per_atom": 92, "cohesive_energy_eV_per_atom": 4.51, "band_gap_eV": 4.63, "gap_is_direct": false, "least_direct_gap_eV": 4.69, "density_g_per_cm3": 1.2, "volume_Å3_per_atom": 7.77, "magnetic_order": "none", "covalent_groups_of_non_metals_per_formula_unit": {"C23H38N2O": 1}, "dimensions_of_bonding": 0, "is_polar": true, "nearest_neighbours_Å": {"C–H": 1.09, "C–O": 1.23, "C–N": 1.38, "C–C": 1.51}, "neighbours": {"C1": "1 O at 1.23 Å and 2 N at 1.38 Å", "C2": "2 H at 1.09 Å (108° apart), 1 N at 1.46 Å and 1 C at 1.53 Å (N–C–C 103°)", "C3": "1 H at 1.09 Å, 1 N at 1.45 Å and 2 C at 1.55 and 1.57 Å", "C4, C5 and C6": "2 H at 1.09 Å (107 to 109° apart) and 2 C at 1.53 to 1.55 Å (C–C–C 95 to 104°)", "C7 and C9": "4 C at 1.51 to 1.57 Å", "C8": "1 H at 1.09 Å and 3 C (1 at 1.53, 1 at 1.54 and 1 at 1.56 Å)", "C10, C11 and C12": "3 H at 1.09 to 1.10 Å and 1 C at 1.51 to 1.53 Å", "H1, H2, H3, H4, H5, H6, H7, H8, H9, H10, H11, H12, H13, H14, H15, H16, H17, H18 and H19": "1 C at 1.09 to 1.10 Å", "O": "1 C at 1.23 Å", "N": "3 C (1 at 1.38, 1 at 1.45 and 1 at 1.46 Å)"}, "lowest_mixture_of_other_formulas": [{"formula": "CH4", "space_group": "I-43m", "share_of_atoms": 0.586, "formation_energy_eV_per_atom": -0.258, "structure_is_from": "the Materials Project"}, {"formula": "C", "share_of_atoms": 0.242}, {"formula": "NH3·H2O", "space_group": "Pbca", "share_of_atoms": 0.109, "formation_energy_eV_per_atom": -0.675}, {"formula": "NH3", "space_group": "P2_13", "share_of_atoms": 0.062, "formation_energy_eV_per_atom": -0.365, "structure_is_from": "the Materials Project"}], "energy_above_that_mixture_meV_per_atom": 92}, "measured": ["Measured at 150 K: a = 13.850 Å, b = 6.406 Å, c = 13.724 Å and β = 120.28° (Organic letters, 2006; COD 1506054). The relaxed volume is 5.4% smaller. In the measured cell, the relaxed fractional coordinates put every atom but H within 0.12 Å of its measured place, and every H within 0.33 Å. A measured place of H is often rough, above all where it was found with X-rays, which hardly see H and put it too near the atom that it is bonded to."], "notes_on_the_results": {"notes": ["DFT reaches this structure both by itself and after a learned potential has taken the relaxation's first steps. No distortion of lower symmetry was looked for, except any that an order of spins or orbitals brings, so the crystal may be unstable against one.", "Its volume ends 5% smaller than in the measured structure from which it began. The calculation leaves out thermal and zero-point expansion.", "The strongest bonds, judged by their lengths, form separate C₂₃H₃₈ON₂ groups, and the shortest contact between those is H–H at 2.03 Å. Between atoms other than H it is C–O at 2.97 Å.", "No moments survive from a start with parallel spins.", "The band gap is indirect, from the zone-boundary point k = (1, 0, −1) to Γ. The least direct gap lies at Γ. Here k is in the reciprocal axes of the conventional cell."]}, "run_times": {"relaxation_and_ground_state": ["The learned potential PET-MAD, first guess at the structure, which DFT may not use (64 atoms): 51 s on 4 vCPUs (AMD EPYC).", "r²SCAN+rVV10 single point, 2 runs (64 atoms, 24 k-points, spin-polarised): 15 to 16 s each on 16 vCPUs (AMD EPYC).", "r²SCAN+rVV10 relaxation, 3 runs (64 atoms): from 20 s (12 k-points, 8 steps) to 30 s (24 k-points, 10 steps) on 16 vCPUs (AMD EPYC), summing to 77 s.", "r²SCAN+rVV10 single point with band energies, 2 runs (64 atoms, 25 k-points): 13 s (bands at 10 k-points) and 30 s (bands at 64 k-points) on 16 vCPUs (AMD EPYC).", "Together these used 44 vCPU-minutes."]}}